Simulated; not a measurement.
{"formula": "HfNbZn4", "space_group": "F-43m", "property": "relaxed structure and formation energy", "method": {"name": "r²SCAN", "program": "dft", "known_error": "On alloys and other crystals with few anions or none in our tests, it missed measured formation enthalpies by 0.05 eV per atom and volumes by 1.5% on average. Its competing phases and elements may have used any of our builds. Put on one zero, their energies agreed within 0.13 meV per atom in nine of ten, but about one magnetic run in fifty ended in another state."}, "notes": ["A learned potential took the relaxation's first steps, and DFT finished it. No distortion of lower symmetry was looked for, except any that an order of spins or orbitals brings, so the crystal may be unstable against one.", "The values with spin–orbit coupling rest on a further run, with no atom moved and the spins started along c. All the others leave it out.", "The hull is built from a list of measured and predicted phases of these elements, in the same method. Most of those were relaxed by a learned potential and then loosely by DFT, which in a few left the potential's cell as it was.", "In our tests the cohesive energies of 22 transition metals missed by 0.4 eV per atom on average, and a compound carries its elements' errors in proportion.", "The states at the Fermi level are averaged over about 0.1 eV.", "The formation energy is relative to hcp Hf, bcc Nb and hcp Zn.", "Our list of phases has no other structure of this formula, so none was compared.", "r²SCAN can give a metal moments that are too large, or that the real one lacks, and can choose the wrong order."], "caution": "Some of these results are doubtful; see the notes after them.", "structure": {"cell": {"a": 7.184}, "sites": [["Hf", "4a", 0, 0, 0], ["Nb", "4c", 0.25, 0.25, 0.25], ["Zn", "16e", 0.6246, 0.6246, 0.6246]], "relaxed_in": "r²SCAN", "before_relaxation": {"source": "a calculated one from the Alexandria database", "space_group": "F-43m", "cell": {"a": 7.242}, "sites": [["Hf", "4a", 0, 0, 0], ["Nb", "4c", 0.25, 0.25, 0.25], ["Zn", "16e", 0.6247, 0.6247, 0.6247]]}}, "values": {"formation_energy_eV_per_atom": -0.247, "energy_above_hull_meV_per_atom": 13, "cohesive_energy_eV_per_atom": 3.36, "band_gap_eV": 0.0, "states_at_fermi_level_per_eV_per_atom": 0.51, "unenhanced_sommerfeld_coefficient_mJ_per_K2_per_mol_of_atoms": 1.2, "density_g_per_cm3": 9.55, "volume_Å3_per_atom": 15.45, "magnetic_order": "antiferromagnetic", "kind_of_order_is_decided_in_this_method": true, "net_moment_μB_per_formula_unit": 0.0, "formation_energy_with_spin_orbit_eV_per_atom": -0.246, "band_gap_with_spin_orbit_eV": 0.0, "states_at_fermi_level_with_spin_orbit_per_eV_per_atom": 0.51, "dimensions_of_bonding": 3, "is_polar": false, "nearest_neighbours_Å": {"Zn–Zn": 2.53, "Hf–Zn": 2.98, "Nb–Zn": 2.98}, "neighbours": {"Hf": "12 Zn at 2.98 Å and 4 Nb at 3.11 Å", "Nb": "12 Zn at 2.98 Å and 4 Hf at 3.11 Å", "Zn": "6 Zn (3 at 2.53 and 3 at 2.55 Å), 3 Nb at 2.98 Å and 3 Hf at 2.98 Å [icosahedron]"}, "lowest_mixture_of_other_formulas": [{"formula": "HfZn2", "space_group": "Fd-3m", "share_of_atoms": 0.5, "formation_energy_eV_per_atom": -0.288, "structure_is_from": "the Materials Project"}, {"formula": "NbZn2", "space_group": "P6_3/mmc", "share_of_atoms": 0.5, "formation_energy_eV_per_atom": -0.232, "structure_is_from": "the Materials Project"}], "energy_above_that_mixture_meV_per_atom": 13}, "notes_on_the_results": {"notes": ["In its magnetic order, a distortion strains the crystal by up to 0.9% and shifts atoms by up to 0.02 Å, which is averaged out in the structure that is given."]}, "run_times": {"relaxation_and_ground_state": ["The learned potential PET-MAD, first guess at the structure, which DFT may not use (6 atoms): 15 s on 4 vCPUs (AMD EPYC).", "r²SCAN single point, 7 runs: from 7 s (6 atoms, 8×8×8 k-mesh, light settings) to 50 s (12 atoms, 256 k-points, spin-polarised, light settings) on 4 vCPUs (AMD EPYC), summing to 2.6 min.", "r²SCAN single point, 2 runs (spin-polarised): 14 s (12 atoms, 500 k-points) and 25 s (24 atoms, 128 k-points, light settings) on 16 vCPUs (AMD EPYC).", "r²SCAN relaxation (6 atoms, 432 k-points, spin-polarised, 4 steps): 18 s on 4 vCPUs (AMD EPYC).", "r²SCAN relaxation (12 atoms, 242 k-points, spin-polarised, 5 steps): 18 s on 16 vCPUs (AMD EPYC).", "r²SCAN single point with band energies (12 atoms, 500 k-points, bands at 150 k-points, spin-polarised): 40 s on 16 vCPUs (AMD EPYC).", "r²SCAN single point with density of states (12 atoms, 108 k-points, 864-point k-mesh for the density of states, spin-polarised): 19 s on 16 vCPUs (AMD EPYC).", "r²SCAN+SOC single point with density of states (12 atoms, 108 k-points, 864-point k-mesh for the density of states): 82 s on 16 vCPUs (AMD EPYC).", "Together these used 65 vCPU-minutes."]}}